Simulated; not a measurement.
{"fragment": "Ti(CH3NCH2)", "formula": "TiC2H5N", "face": "TiN(100)", "about": "Part of a network of reactions for the thermal atomic layer deposition of TiN on itself. The slab was cut from the crystal at rev-vdW-DF2's lattice (a = 4.230 Å), and is 6.4 Å thick, with its lowest 50% of atoms held and N and Ti outermost. In rev-vdW-DF2 it had the lowest surface energy of 6 endings with the film's own formula, of 6 low-index faces that aren't polar, each in its smallest cell. In rev-vdW-DF2's tests of this slab with Cl, CO and an adatom, a finer k-mesh than the energies' moved an energy of adsorption by up to 0.03 eV (1.4%), a wider cell (where the site was the same) by 0.010 eV (0.5%), and more held layers by 0.12 eV (6.2%), where the percentages are of those energies' mean size. Its low work function can bring the program's warning of density in the vacuum, but 7.5 Å more vacuum moved the energies of NH₃, NH₂ and Br by under 0.001 eV (0.1% of their binding). Vibrations are taken on a rigid slab, so by the reduced mass the stretch of a bond to one of its N, other than H's, can be a quarter or more too low.", "method": "Plane-wave PAW DFT. rev-vdW-DF2 made the structures and vibrations, from starts that learned potentials proposed, and r²SCAN+rVV10, optB88-vdW and RPBE are single points on those structures. optB88-vdW is close kin to rev-vdW-DF2, so their agreement shows little, and RPBE has no dispersion, so it binds large fragments too weakly. A star marks what is adsorbed. Each fragment is alone in its cell on a clean face, where a film that grows is crowded and rough. Energies are electronic, with no zero-point energy unless they say so. The slab is Ti48N48, with its lowest 48 atoms held, in a cell of 1.07 nm² by 25 Å, with a dipole correction. Its k-mesh is 2×2 shifted for structures and 3×3 for energies, which are extrapolated from a Gaussian smearing of 0.2 eV. Each energy had a search for lower electronic states. rev-vdW-DF2's also tested for a magnet, and the other methods have spin only where it found one. Free molecules and solids were relaxed in rev-vdW-DF2 too, in cells and meshes of their own, and each method has one cutoff for them and the slab. Atoms count as bonded within 1.22 times the sum of their covalent radii plus 0.1 Å, and hollows of different stacking aren't told apart. Wavenumbers are with the slab held still, so by the reduced mass the stretch of a bond to one of its atoms is too low, by up to about half where that atom is much the lighter.", "search": "The learned potential PET-MAD relaxed 112 starts, which were made by docking it at random sites. It then tried 64 changes to the lowest. Another learned potential relaxed 144 more starts. DFT relaxed 4 of the proposed structures.", "known_errors": ["Against 9 binding energies of H, O and small molecules on Ru, Rh and Ir, derived from measurements, the mean absolute error was 0.33 eV (29% of the mean size) in rev-vdW-DF2, 0.49 (43%) in r²SCAN+rVV10, 0.33 (29%) in optB88-vdW and 0.29 (25%) in RPBE. In rev-vdW-DF2, all of them were too strong. RPBE's error is mostly that of NH₃ and two alkanes, which it binds too weakly or not at all. In rev-vdW-DF2, 7 differences between them of over 0.2 eV (0.61 on average) were 25% off, and 100% had the right sign. So rev-vdW-DF2 missed our pass mark (0.2 eV and 25%, with differences under 50% off and 85% right in sign). Trends between faces are barely tested. No measured case had a halogen, a precursor or a large ligand, or was on Mo or a compound.", "In all 26 whole reactions that were checked against tabulated enthalpies (of metal halides, carbonyls and RuO₄), all four methods put the way from the gaseous precursor to the film too far uphill, by a mean 1.6 to 1.9 eV a molecule (47% to 57% of the mean size). Their spread doesn't show this error, and how it's shared among the steps is unknown.", "A random 75 early fragments were searched again, about three times as hard and from another seed. In rev-vdW-DF2 that found a state over 0.1 eV lower (3% of a mean formation energy) in 6 of them, by at most 0.8 eV. The larger ones among them had had about 50 to 65 starts on PET-MAD, where later ones have 112."], "formation_energy_eV": {"reaction": "Ti(solid) + 2 CH4(g) + NH3(g) → Ti(CH3NCH2)* + 3 H2(g)", "rev-vdW-DF2": 2.55, "r²SCAN+rVV10": 2.77, "optB88-vdW": 2.4, "RPBE": 3.85, "range": "1.45 eV, 50% of their mean size (0.37 eV without RPBE)", "signs": "agree"}, "in_rev-vdW-DF2": {"bonded": "Ti to 1 N and 4 Ti; N to 1 Ti", "bonds_to_the_slab_Å": {"Ti1–N(s)": [1.88], "Ti1–Ti(s)": [2.86, 2.9, 3.0, 3.04], "N5–Ti(s)": [2.18]}, "own_bonds_Å": {"Ti1–C2": 2.15, "C2–H3": 1.09, "C2–H4": 1.1, "Ti1–N5": 2.03, "C2–N5": 1.43, "Ti1–C6": 2.51, "N5–C6": 1.44, "C6–H7": 1.1, "Ti1–H8": 2.13, "C6–H8": 1.16, "C6–H9": 1.1}, "bader_charge_e": 0.16, "bader_charges_e": {"Ti1": 1.08, "C2": -0.02, "H3": 0.01, "H4": -0.01, "N5": -1.14, "C6": 0.3, "H7": 0.02, "H8": -0.1, "H9": 0.03}, "work_function_eV": {"clean": 3.17, "with_it": 3.03}, "d_band_centre_of_the_bonded_atoms_when_clean_eV": 0.79, "largest_move_of_a_slab_atom_Å": 0.17, "wavenumbers_cm-1": "83 98 118 177 212 231 287 323 420 494 520 573 849 935 1029 1082 1163 1179 1334 1391 1416 1482 2358 2938 2947 3014 3059", "poses_and_their_eV_above_it_on_the_structures_mesh": [["Ti to 1 N and 4 Ti; N to 1 Ti", 0.0], ["Ti to 1 N and 4 Ti; N to 1 Ti", 0.02], ["Ti to 1 N and 4 Ti; C to 1 Ti", 0.26], ["Ti to 2 N and 2 Ti; C to 1 Ti", 0.49]], "structure_Å": "Ti1 0.00 0.00 1.89; C2 -1.06 -1.62 2.83; H3 -1.96 -2.09 2.42; H4 -1.02 -1.64 3.93; N5 0.15 -2.00 2.18; C6 1.32 -1.82 3.01; H7 1.13 -2.08 4.06; H8 1.68 -0.72 2.99; H9 2.19 -2.35 2.62; Ti(s) -2.26 -0.41 -0.10; Ti(s) -0.55 2.17 -0.10; Ti(s) 2.06 0.45 -0.10; Ti(s) 0.31 -2.13 0.01; N(s) -0.11 0.03 0.01"}, "run_times": ["a search for a fragment's poses with the learned potential PET-MAD (105 atoms): 512 s on 16 vCPUs (Intel Xeon).", "relaxations with a learned potential, and not DFT (105 atoms): 17 s on one shared H100.", "rev-vdW-DF2 relaxation of a slab, 5 runs (96 to 105 atoms): 72 to 709 s each on 16 vCPUs (AMD EPYC, Intel Xeon).", "rev-vdW-DF2 single point on a slab, with a search for lower electronic states, 3 runs (96 to 105 atoms): 53 to 356 s each on 16 vCPUs (AMD EPYC, Intel Xeon).", "r²SCAN+rVV10 single point on a slab, with a search for lower electronic states, 2 runs (96 to 105 atoms): 141 to 174 s each on 16 vCPUs (AMD EPYC).", "optB88-vdW single point on a slab, with a search for lower electronic states, 2 runs (96 to 105 atoms): 53 to 84 s each on 16 vCPUs (AMD EPYC, Intel Xeon).", "RPBE single point on a slab, with a search for lower electronic states, 2 runs (96 to 105 atoms): 74 to 125 s each on 16 vCPUs (Intel Xeon).", "rev-vdW-DF2 force constants of an adsorbate by finite differences in the DFT code, 2 runs (105 atoms): 422 to 685 s each on 16 vCPUs (AMD EPYC, Intel Xeon)."]}